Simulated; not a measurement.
{"formula": "RaLa2Mn2O7", "space_group": "I4/mmm", "property": "magnetic ground state among collinear orders", "method": {"name": "r²SCAN+U (U = 1.7 eV on Mn)", "program": "dft", "known_error": "On oxides and halides with a U in our tests, it told rightly whether a magnet has a net moment or is an antiferromagnet in 158 of 184, missed measured ordered moments by 0.3 μB on average, and gave an order to 10 of 11 that really have none."}, "notes": ["The moments are spins alone, and a site's is that within a sphere whose radius is about 0.4 of its atom's shortest bond.", "A label such as O1 counts that element's sites, in the structure's order.", "The values with spin–orbit coupling rest on a further run, with no atom moved and the spins started along c. All the others leave it out.", "The polarisation is averaged over about 0.1 eV.", "Nearly all the compounds of Ra from which the hull is built are copies of like elements' compounds, so a missing competing phase is likelier than usual."], "caution": "Some of these results are doubtful; see the notes after them.", "values": {"magnetic_order": "ferromagnetic", "kind_of_order_is_decided_in_this_method": false, "net_moment_μB_per_formula_unit": 8.0, "magnetisation_T": 0.57, "site_moments_μB": {"Mn": 3.53, "O1": -0.03}, "spin_polarisation_at_fermi_level_percent": 100, "whole_band_gap_of_the_insulating_spin_eV": 3.39, "with_spin_orbit": {"sizes_of_spin_moments_μB": {"Mn": 3.53}, "net_spin_moment_μB_per_formula_unit": 8.0}, "without_it_on_the_same_k_points": {"sizes_of_spin_moments_μB": {"Mn": 3.53}, "net_spin_moment_μB_per_formula_unit": 8.0}, "list_of_orders": [{"order": "parallel spins", "energy_meV_per_magnetic_atom": 0}, {"order": "spins opposed in none of the Mn–Mn pairs at 3.98 Å, none at 4.13 Å and all at 6.86 Å", "energy_meV_per_magnetic_atom": 1.0}, {"order": "spins opposed in 1/4 of the Mn–Mn pairs at 3.98 Å, half at 4.13 Å and 3/4 at 6.86 Å", "energy_meV_per_magnetic_atom": 105}, {"order": "spins opposed in none of the Mn–Mn pairs at 3.98 Å, all at 4.13 Å and none at 6.86 Å", "energy_meV_per_magnetic_atom": 110}, {"order": "spins opposed in all of the Mn–Mn pairs at 3.98 Å, all at 4.13 Å and half at 6.86 Å", "energy_meV_per_magnetic_atom": 382}]}, "structure": {"cell": {"a": 3.972, "c": 20.803}, "sites": [["Ra", "2a", 0, 0, 0], ["La", "4e", 0, 0, 0.1824], ["Mn", "4e", 0, 0, 0.4006], ["O", "2b", 0, 0, 0.5], ["O", "4e", 0, 0, 0.2947], ["O", "8g", 0, 0.5, 0.1075]], "relaxed_in": "r²SCAN+U (U = 1.7 eV on Mn)", "starting_structure": "a guess, made by putting other elements into another crystal's structure, with its cell estimated from like compounds, by learned potentials and a fit to DFT's volumes"}, "ground_state": {"method": "r²SCAN+U", "program": "dft", "energy_above_hull_meV_per_atom": 8}, "notes_on_the_results": {"notes": ["By their coarse meshes of k-points, the list's energies can be several meV off.", "The magnetic order is undecided, since the lowest states are too close to rank with confidence. One of them has opposed spins and no net moment, and the values are for another. The pairs that O bridges at over 140° are Mn–O–Mn at 3.97 Å (170°) and 4.13 Å (180°).", "This is the lowest state found from nine collinear starts. The list's distances and energies, per Mn, are from rougher runs with fewer k-points, on the structure relaxed from parallel spins. With the two compared states relaxed and with the full k-points, the best other state lies 0.7 meV per Mn higher. The list leaves out further states, from +122 up.", "The Mn ions lie on a symmetry axis and, by a rough count from the net moment, may have their d level partly filled, and no run started from a Jahn–Teller distortion that alternates from ion to ion. So r²SCAN+U could have missed a gap that needs such a distortion, or an order of the orbitals or charges.", "The electrons with a U may settle in several states, and this is the lowest that a search found in this cell.", "It is a half-metal, with its gap in the minority spin.", "The crystal comes out as a metal with its U, which suits insulators: a U favours moments, and an order of charges or orbitals that would open a gap can be missed."]}}